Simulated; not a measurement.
{"formula": "La2Pt6BSb", "space_group": "Cm", "property": "electric field gradients and quadrupole couplings", "method": {"name": "r²SCAN", "program": "dft", "known_error": "These runs use's own PAW data, which differ from the ground state's."}, "notes": ["The gradients are for atoms at rest. Vzz is the tensor's principal value of largest size. A coupling is the size of eQVzz/h, for the isotope's tabulated quadrupole moment Q (Stone, IAEA, INDC(NDS)-0833, 2021). A site's number counts its element's sites in the structure's order.", "Spin–orbit coupling is left out, which can move the gradients at and beside Pt and Sb. In our tests it moved some heavy elements' by next to nothing, and Bi's in Bi₂Se₃ by over half."], "caution": "Some of these results are doubtful; see the notes after them.", "values": {"sites": {"La1": {"Vzz_1e21_V_per_m2": -1.59, "asymmetry": 0.6, "isotope": "139La", "quadrupole_coupling_size_MHz": 7.92, "highest_NQR_line_MHz": 1.63}, "La2": {"Vzz_1e21_V_per_m2": 7.85, "asymmetry": 0.26, "isotope": "139La", "quadrupole_coupling_size_MHz": 39.1, "highest_NQR_line_MHz": 8.32}, "Pt1": {"Vzz_1e21_V_per_m2": -27.8, "asymmetry": 0.45, "Vzz_axis": "along its bonds to B and Sb"}, "Pt2": {"Vzz_1e21_V_per_m2": -35.5, "asymmetry": 0.04, "Vzz_axis": "towards a neighbouring B"}, "Pt3": {"Vzz_1e21_V_per_m2": 19.6, "asymmetry": 0.89, "Vzz_axis": "at 83° to its shortest bond (to B)"}, "Pt4": {"Vzz_1e21_V_per_m2": -15.0, "asymmetry": 0.76, "Vzz_axis": "at 19° to its shortest bond (to B)"}, "B": {"Vzz_1e21_V_per_m2": 0.86, "asymmetry": 0.74, "isotope": "11B", "quadrupole_coupling_size_MHz": 0.847, "highest_NQR_line_MHz": 0.461}, "Sb": {"Vzz_1e21_V_per_m2": -3.68, "asymmetry": 0.17, "isotope": "121Sb", "quadrupole_coupling_size_MHz": 48.3, "highest_NQR_line_MHz": 14.4}}}, "structure": {"cell": {"a": 12.05, "b": 5.68, "c": 7.189, "beta": 126.6}, "sites": [["La", "2a", 0, 0, 0], ["La", "2a", 0.4475, 0, 0.5176], ["Pt", "2a", 0.0141, 0, 0.5855], ["Pt", "2a", 0.4837, 0, 0.1261], ["Pt", "4b", 0.1981, 0.2507, 0.525], ["Pt", "4b", 0.2327, 0.2557, 0.9462], ["B", "2a", 0.2935, 0, 0.7956], ["Sb", "2a", 0.7499, 0, 0.2708]], "relaxed_in": "r²SCAN", "starting_structure": "a calculated one from the Alexandria database"}, "ground_state": {"method": "r²SCAN", "program": "dft", "energy_above_hull_meV_per_atom": 70, "magnetic_order": "none"}, "notes_on_the_results": {"notes": ["By Löwdin's projections in the DFT code, Pt1's d orbitals hold 9.04 electrons, and dxy + dx²−y² − (dxz + dyz)/2 − dz² is +0.07, with z along the axis of Vzz; Pt2's d orbitals hold 9.00 electrons, and dxy + dx²−y² − (dxz + dyz)/2 − dz² is +0.19, with z along the axis of Vzz; Pt3's d orbitals hold 8.99 electrons, and dxy + dx²−y² − (dxz + dyz)/2 − dz² is −0.16, with z along the axis of Vzz. These counts move charge from anions to cations, so they compare only between sites with like neighbours, and to about 0.03 electron. A positive imbalance makes Vzz more positive, but uneven p orbitals, which aren't counted, often outweigh it.", "The gradient at Pt1, Pt2, Pt3 and Pt4 is what is left of large parts that cancel.", "At La1, La2, B and Sb, a coarser mesh of k-points may change the gradient by up to a quarter, or by 0.04 × 10²¹ V/m² where it is small.", "We haven't compared a gradient at Pt1, Pt2, Pt3 and Pt4 with measurement, so the known error doesn't cover it.", "Where the asymmetry is near 1, Vzz's sign and axis say little."]}, "run_times": {"this_property": ["r²SCAN single point with electric field gradients (10 atoms, 2,025 k-points): 2.7 min on 16 vCPUs (Intel Xeon).", "r²SCAN single point with electric field gradients on a coarser k-mesh as a check (10 atoms, 1,089 k-points): 2.3 min on 16 vCPUs (Intel Xeon).", "r²SCAN single point (10 atoms, 480 k-points): 44 s on 16 vCPUs (Intel Xeon).", "Together these used 91 vCPU-minutes."]}}